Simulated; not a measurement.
{"formula": "Eu2(AsO4)(CO3)", "space_group": "P-1", "property": "magnetic ground state among collinear orders", "method": {"name": "r²SCAN", "program": "dft", "known_error": "On compounds whose moments are Eu's in our tests, it told rightly whether a magnet has a net moment or is an antiferromagnet in 40 of 65, gave a net moment to 25 of the 51 antiferromagnets, and gave moments to all 6 that have no magnetic order. Its competing phases and elements may have used any of our builds. Put on one zero, their energies agreed within 0.13 meV per atom in nine of ten, but about one magnetic run in fifty ended in another state."}, "notes": ["The moments are spins alone, and a site's is that within a sphere whose radius is about 0.4 of its atom's shortest bond.", "A label such as Eu1 counts that element's sites, in the structure's order.", "The polarisation is averaged over about 0.1 eV.", "r²SCAN can make the volume of a compound of divalent Eu 5% too small. It also binds trivalent Eu too weakly, by about 0.6 eV for each Eu atom beyond its usual error, in our test against measurement.", "r²SCAN can choose the wrong magnetic order in a metal."], "caution": "Some of these results are doubtful; see the notes after them.", "values": {"magnetic_order": "ferromagnetic", "kind_of_order_is_decided_in_this_method": false, "net_moment_μB_per_formula_unit": 13.0, "magnetisation_T": 1.07, "site_moments_μB": {"Eu1": 6.37, "Eu2": 6.36}, "spin_polarisation_at_fermi_level_percent": 100, "whole_band_gap_of_the_insulating_spin_eV": 4.43, "list_of_orders": [{"order": "parallel spins", "energy_meV_per_magnetic_atom": 0}, {"order": "spins opposed in none of the Eu2–Eu2 pairs at 3.66 Å, none of the Eu1–Eu2 pairs at 3.95 Å, all of the Eu2–Eu2 pairs at 4.11 Å and none of the Eu1–Eu2 pairs at 5.12 Å", "energy_meV_per_magnetic_atom": 0.9}, {"order": "spins opposed in all of the Eu2–Eu2 pairs at 3.66 Å, none of the Eu1–Eu2 pairs at 3.95 Å, all of the Eu2–Eu2 pairs at 4.11 Å and all of the Eu1–Eu2 pairs at 5.12 Å", "energy_meV_per_magnetic_atom": 1.4}]}, "structure": {"cell": {"a": 6.736, "b": 6.777, "c": 7.032, "alpha": 95.16, "beta": 117.22, "gamma": 91.21}, "sites": [["Eu", "2i", 0.2031, 0.3634, 0.2973], ["Eu", "2i", 0.2538, 0.1047, 0.7983], ["C", "2i", 0.3262, 0.5983, 0.77], ["As", "2i", 0.2516, 0.8508, 0.2745], ["O", "2i", -0.011, 0.2804, 0.9061], ["O", "2i", 0.1597, 0.0246, 0.4018], ["O", "2i", 0.1908, 0.7316, 0.7621], ["O", "2i", 0.2411, 0.4243, 0.665], ["O", "2i", 0.4077, 0.6893, 0.4371], ["O", "2i", 0.3793, 0.9763, 0.161], ["O", "2i", 0.4618, 0.3651, 0.124]], "relaxed_in": "r²SCAN", "starting_structure": "a guess, made by putting other elements into another crystal's structure, and relaxing or resizing it with learned potentials"}, "ground_state": {"method": "r²SCAN", "program": "dft", "energy_above_hull_meV_per_atom": 0}, "notes_on_the_results": {"notes": ["By their coarse meshes of k-points, the list's energies can be several meV off.", "Its Eu has a moment of about 6 μB, which marks it as trivalent, or nearly so. The real trivalent ion has no moment in its ground state, since its orbital moment, which is left out here, cancels its spin. r²SCAN also puts its one empty majority-spin 4f level at or just above the Fermi level, which closes any real gap or makes it far too narrow.", "The magnetic order is undecided, since the lowest states are too close to rank with confidence. One of them has opposed spins and no net moment, and the values are for another.", "This is the lowest state found from 34 collinear starts. The list's distances and energies, per Eu, are from rougher runs with fewer k-points, on the structure relaxed from parallel spins. With the full k-points, and relaxed only where that promised a gain, the best other state lies 0.9 meV per Eu higher. The list leaves out further states, from +1.4 up.", "The ground state's Fermi level lies less than 0.1 eV above a gap of about 0.4 eV, with 2 electrons between them for every 22 atoms, and less than 0.1 eV below a gap of about 2.3 eV, with 2 holes between them for every 22 atoms. It is a half-metal, with its gap in the minority spin. r²SCAN puts europium's filled 4f states too high, which often closes a gap, and then makes its magnetic order and spin polarisation unreliable. In that functional the crystal's electrons nearly fill whole bands, so the real one may well be a semiconductor."]}}